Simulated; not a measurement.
{"material": "amorphous Si₆₅La₁₈Ti₁₁Zr₆ oxide", "nominal_atomic_percent": {"La": 6.19, "O": 65.64, "Si": 22.34, "Ti": 3.78, "Zr": 2.06}, "how_its_cells_were_made": "The learned potential PET-MAD-S 1.6 cooled 6 melts of about 98 atoms (starting temperature 3800 to 4400 K) at 83 to 96 K/ps, with its pressure corrected to DFT's, to 45% of their starting temperature, and then to 300 K in a few ps. VASP, in r²SCAN+rVV10 without spin, then relaxed each glass's atoms and volume at 0 K. Springs kept the hot anions from pairing. So fast a quench leaves more disorder than a real glass has, and the composition may really crystallise or unmix.", "cell": "Number 6 of 6. One cell's values scatter about the glass's.", "atoms_in_the_cell": {"La": 6, "O": 65, "Si": 22, "Ti": 4, "Zr": 2}, "structure": {"method": "A learned potential's quench, last relaxed in r²SCAN+rVV10 by our DFT code.", "cubic_cell_side_angstrom": 11.388, "positions_angstrom": {"La": [[11.13, 4.91, 3.87], [6.43, 0.92, 2.96], [8.06, 3.8, 0.99], [2.46, 5.66, 6.6], [6.87, 0.49, 6.77], [0.43, 3.92, 0.05]], "O": [[0.01, 5.09, 9.15], [7.62, 1.84, 4.97], [8.96, 0.98, 8.92], [8.1, 10.06, 8.71], [1.38, 5.06, 1.92], [3.03, 5.76, 9.17], [1.24, 6.54, 4.45], [9.9, 6.45, 2.66], [6.54, 8.18, 8.14], [4.87, 3.84, 8.69], [1.69, 10.03, 7.74], [3.84, 4.19, 5.93], [8.43, 4.2, 3.52], [0.84, 0.36, 5.97], [9.54, 8.41, 0.87], [6.16, 5.38, 3.67], [5.55, 8.38, 5.81], [5.15, 2.79, 4.21], [2.52, 8.15, 5.78], [7.41, 7.94, 3.99], [7.75, 6.34, 1.59], [10.05, 2.45, 4.35], [5.09, 8.88, 3.28], [3.61, 6.67, 1.63], [4.93, 10.78, 7.89], [9.47, 3.08, 10.56], [6.08, 3.26, 2.0], [2.8, 1.95, 5.12], [3.33, 10.81, 5.57], [4.63, 6.68, 7.46], [9.81, 5.83, 0.05], [9.31, 6.09, 7.74], [6.3, 9.37, 10.52], [4.35, 11.22, 10.45], [10.76, 2.98, 1.95], [3.3, 4.45, 0.27], [2.25, 8.69, 3.07], [10.24, 3.03, 8.0], [5.9, 1.43, 9.16], [6.65, 10.5, 4.71], [6.18, 3.76, 10.72], [10.06, 10.45, 10.5], [11.21, 8.13, 10.26], [10.63, 0.28, 2.88], [3.56, 8.48, 8.91], [6.0, 11.1, 1.14], [0.35, 9.76, 1.12], [0.67, 0.89, 8.59], [3.25, 1.35, 8.61], [9.17, 6.22, 5.03], [0.23, 4.76, 6.42], [1.52, 3.28, 8.05], [8.52, 1.7, 2.21], [8.37, 7.71, 9.91], [7.65, 3.16, 8.58], [5.17, 6.49, 10.13], [3.78, 4.43, 2.88], [0.27, 9.17, 4.34], [8.59, 4.01, 6.12], [5.13, 1.8, 6.53], [4.11, 9.27, 0.65], [1.64, 2.34, 10.53], [1.83, 0.07, 3.5], [7.02, 6.13, 6.46], [10.46, 10.54, 7.75]], "Si": [[4.55, 0.5, 9.02], [7.31, 8.8, 9.41], [6.03, 7.29, 6.93], [10.7, 9.21, 11.39], [2.2, 0.45, 5.04], [4.08, 7.01, 9.03], [2.97, 5.18, 1.71], [10.03, 1.79, 2.8], [9.5, 10.84, 9.04], [4.21, 2.68, 5.56], [9.12, 2.6, 9.08], [0.57, 11.14, 7.46], [9.27, 6.86, 1.24], [5.25, 10.26, 0.01], [8.57, 3.11, 4.77], [6.17, 3.05, 9.24], [1.81, 1.97, 9.0], [0.08, 4.06, 7.86], [1.54, 8.12, 4.45], [8.58, 5.62, 6.4], [5.33, 4.06, 3.18], [6.24, 8.97, 4.41]], "Ti": [[4.46, 4.8, 10.26], [0.51, 10.35, 2.91], [7.86, 6.21, 3.54], [3.8, 8.37, 2.14]], "Zr": [[3.43, 9.49, 7.07], [10.05, 6.67, 9.55]]}}, "density": {"method": "The volume that VASP's r²SCAN+rVV10 gave after the learned potential's quench.", "known_error": "It was 4% from the measured density (root mean square) in 45 oxide glasses and dense films.", "g_per_cm3": 3.22}, "thermal_conductivity": {"method": "Calculated by the harmonic theory of Allen and Feldman, in r²SCAN+rVV10 without spin, by our plane-wave PAW DFT code. That relaxed the cell's atoms again at its volume, to 0.003 eV/Å, and found its force constants by perturbation theory, at 500 eV and Γ. They were interpolated to 4×4×4 wavevectors, with the long-ranged forces of the Born charges. A mode's diffusivity sums its couplings to the others by the heat flux, and we gave that sum's delta function a Gaussian's standard deviation of 1.3 meV, which is four spacings of the lower half of the modes. The modes have Bose–Einstein statistics, and the structure is frozen at every temperature. Anharmonicity, the long free paths of sound waves, any electrons' heat and a film's interfaces are left out.", "known_error": "It usually reads low, and it failed its check on films. For about 55 bulk oxide glasses at room temperature, it gave a median 0.8 of the measured value, and 0.65 to 1.1 for eight in ten. About a quarter of those were measured as diffusivities, which we multiplied by our own heat capacities. For 19 oxide and nitride films the median was 0.8 too, but that range was 0.5 to 1.6, and it predicted the changes between one laboratory's films no better than assuming none. In–Zn and In–Ga–Zn oxides read 0.45 to 0.75, and no oxide of Hf or Zr could be checked. Other temperatures are nearly unchecked, and the cold values can be much lower still, as Si₃N₄'s was at 100 K.", "at_300_k_w_per_m_k": 0.658, "along_x_y_and_z_at_300_k_w_per_m_k": [0.573, 0.697, 0.704], "by_temperature_w_per_m_k": {"100 K": 0.361, "150 K": 0.477, "200 K": 0.556, "250 K": 0.614, "300 K": 0.658, "400 K": 0.72, "500 K": 0.761, "600 K": 0.787}}, "dielectric_response": {"method": "Perturbation theory in r²SCAN+rVV10 by our DFT code, on a shifted 2×2×2 mesh, with the ions' part from the harmonic modes at Γ. One soft mode can dominate that part in a cell.", "known_error": "These weren't themselves checked against measurements. In 356 oxide cells both constants were a median 2% above those of a method in VASP, whose static constant erred by about 25% against measured oxides. That one was 1.6 to 1.8 times too high for five of nine films with much La or Zr, and only 0.4 to 0.6 of the four highest measured constants, those of Nb₂O₅, SrTa₂O₆, LaLuO₃ and a bismuth borate.", "electronic_dielectric_constant": 2.79, "static_dielectric_constant": 7.96, "mean_born_charges_e": {"La": 3.91, "O": -1.9, "Si": 3.41, "Ti": 3.93, "Zr": 4.64}}, "run_times": ["r²SCAN+rVV10 relaxation, perturbation theory with a field and Allen–Feldman sums in our DFT code (99 atoms): 566 s on 16 vCPUs (AMD EPYC)."]}